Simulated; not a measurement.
{"formula": "Sr2CuO2Br", "space_group": "R-3m", "property": "point defect", "of": {"defect": "Sr on Cu's site"}, "method": {"name": "HSE06 supercell at one k-point, with the atoms held where r²SCAN left them after a search in PBEsol, and corrected for its size", "program": "VASP 6.6.1, with our DFT code for the band gap and the permittivities, and pydefect 0.10.1 for the correction"}, "notes": ["Charges from +1 to −1 were calculated, in a supercell of 48 atoms whose images lie 10.7 Å apart. There, at one mean-value k-point, away from Γ, VASP relaxed nine defect structures with PBEsol, and then, with r²SCAN, the best at each charge that the defect held. A relaxation stops, often at its first step in the second functional, once it is predicted to gain under 4 meV more in the first or 8 meV in the second, and that gain is counted. One that runs out of steps may have up to 50 meV left. The size correction (after Kumagai and Oba) uses a static permittivity of 7.4.", "Only the nearest neighbours are listed, so longer bonds may be left out.", "The remaining notes are on the crystal's structure and ground state.", "r²SCAN puts Cu's and Ag's filled d levels too high, so such a compound's gap is typically 0.8 to 1.5 eV too narrow, and can close."], "caution": "Some of these results are doubtful; see the notes after them.", "values": {"host_band_gap_eV": 4.18, "stable_charges": [1, 0, -1], "transition_levels": [{"charges": "+1/0", "above_valence_band_eV": 3.42, "below_conduction_band_eV": 0.77}, {"charges": "0/-1", "above_valence_band_eV": 3.79, "below_conduction_band_eV": 0.4}]}, "structure": {"cell": {"a": 4.043, "c": 28.322}, "sites": [["Sr", "6c", 0, 0, 0.2475], ["Cu", "3a", 0, 0, 0], ["O", "6c", 0, 0, 0.0633], ["Br", "3b", 0, 0, 0.5]], "relaxed_in": "r²SCAN", "starting_structure": "a measured one from the Crystallography Open Database"}, "ground_state": {"method": "r²SCAN", "program": "our DFT code", "energy_above_hull_meV_per_atom": 0, "magnetic_order": "none"}, "notes_on_the_results": {"notes": ["VASP then ran HSE06 on three of the defect's structures and on the perfect cell, with the atoms held. Those are the states that were stable in r²SCAN or might become so, and the hybrid hasn't tested any other charge. The valence-band top is the perfect cell's highest level, moved by r²SCAN's step from its k-point to the true top, and the gap of 4.2 eV is HSE06's by our DFT code.", "As the Fermi level rises through the gap, the defect's charge goes from +1 to 0, then −1. (+1/0) lies 3.42 eV above the valence-band top and 0.77 eV below the conduction-band bottom. (0/−1) lies 3.79 eV above the valence-band top and 0.40 eV below the conduction-band bottom.", "Counting from the valence-band top, the study from r²SCAN's energies, in the same gap, has (+1/0) at 3.41 eV; (0/−1) at 3.85 eV.", "At a charge of +1, it has 2 O at 2.27 Å, where Cu had 2 O at 1.79 Å, and lies 1.3 Å off the site. At a charge of 0, with one unpaired electron, it has 2 O at 2.28 Å, where Cu had 2 O at 1.79 Å, and lies 1.0 Å off the site. At a charge of −1, it has 2 O at 2.28 Å, where Cu had 2 O at 1.79 Å.", "HSE06 often makes so wide a gap too narrow, by a few tenths of an eV or, in the widest, by over 2 eV, so levels may lie further from one edge or both than is given, and one just inside the true gap may be missed."], "on_the_method": {"known_error": "This sort of defect wasn't checked systematically, but donors' levels deeper than 0.1 eV were 0.3 eV from measured ones on average, and anion vacancies' 0.5 eV."}}, "run_times": {"this_property": ["Our DFT code, r²SCAN single point (6 atoms, 100 k-points): 4 s on 4 vCPUs (AMD EPYC).", "Our DFT code, HSE06 single point with band energies (6 atoms, 100 k-points, bands at 1 k-point): 21 s on 16 vCPUs (AMD EPYC).", "Our DFT code, r²SCAN single point with band energies (6 atoms, 144 k-points, bands at 4 k-points): 4 s on 4 vCPUs (AMD EPYC).", "Our DFT code, r²SCAN DFPT Γ-point phonons, permittivity and Born charges with their ground state (6 atoms, 121 k-points, further k-points of its own for the field's response): 15 s on 16 vCPUs (AMD EPYC).", "pydefect, finite-size charge corrections, 10 runs: 2 to 3 s each on 4 vCPUs, summing to 24 s.", "Its runs, timed or not, include those on the perfect crystal, and the semilocal search for the defect's structures."]}}